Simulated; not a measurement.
{"formula": "Mg2AuGa", "space_group": "P2_1/m", "property": "Bader charges", "method": {"name": "r²SCAN, with Bader's analysis of the density", "program": "our DFT code", "known_error": "In our tests on over 100 crystals, our DFT code's and VASP's mean charges of an element differed by 0.01 e in the median, and by about 0.3 e at most, in perchlorates, where our DFT code's match a calculation with all the electrons."}, "notes": ["A Bader charge is not an oxidation state: in a salt it's usually smaller, and in an alloy it also counts how the atoms share the space.", "Our own script averages the atoms' charges, and gives any maximum of the density on a bond between two like atoms of a non-metal or metalloid to those atoms.", "Electrons between the atoms, as in an electride, count as an atom's unless the density has a maximum there.", "The values leave out spin–orbit coupling."], "values": {"mean_charges_e": {"Mg": 1.56, "Au": -2.23, "Ga": -0.89}, "mean_basin_volumes_Å3": {"Mg": 6.6, "Au": 34.5, "Ga": 26.4}}, "structure": {"cell": {"a": 5.455, "b": 4.368, "c": 6.528, "beta": 107.41}, "sites": [["Mg", "2e", 0.1543, 0.25, 0.4217], ["Mg", "2e", 0.2129, 0.25, 0.9214], ["Au", "2e", 0.6275, 0.25, 0.3071], ["Ga", "2e", 0.6641, 0.25, 0.7661]], "relaxed_in": "r²SCAN", "starting_structure": "a calculated one from the Alexandria database"}, "ground_state": {"method": "r²SCAN", "program": "our DFT code", "energy_above_hull_meV_per_atom": 6, "magnetic_order": "none"}, "run_times": {"this_property": ["Our DFT code, r²SCAN single point with Bader charges (8 atoms, 588 k-points): 17 s on 16 vCPUs (AMD EPYC)."]}}